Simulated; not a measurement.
{"formula": "La2SeSF2", "space_group": "P4mm", "property": "spontaneous polarisation and its reversal", "method": {"name": "r²SCAN, with a search for a non-polar structure from which the Berry phase could be followed, at 0 K", "program": "The DFT code, with our own scripts for that search", "known_error": "The error of these figures isn't known, since our tests against measurement counted no such run."}, "notes": ["Of four far references that were found, DFT was given only the two that a learned potential, PET-OMat, chose after relaxing each itself. No value here is the potential's.", "References were sought only in the crystal's primitive cell. An antipolar order that needs a larger cell wasn't tried, and could lie far lower, even below the crystal.", "The search can miss a real ferroelectric, as in our tests it did NaNO₂, which reverses by turning its groups.", "The remaining notes are on the crystal's structure and ground state.", "The gap in r²SCAN is typically 20 to 30% too narrow, by our tests."], "caution": "Some of these results are doubtful; see the notes after them.", "structure": {"cell": {"a": 4.106, "c": 7.08}, "sites": [["La", "1a", 0, 0, 0], ["La", "1b", 0.5, 0.5, 0.4475], ["Se", "1a", 0, 0, 0.5746], ["S", "1b", 0.5, 0.5, 0.8783], ["F", "2c", 0.5, 0, 0.2232]], "relaxed_in": "r²SCAN", "starting_structure": "a calculated one from the Open Quantum Materials Database"}, "values": {"spontaneous_polarisation_μC_per_cm2": null, "switching_barrier_upper_bound_meV_per_atom": null, "polar_well_depth_upper_bound_meV_per_atom": null, "ideal_switching_field_upper_bound_MV_per_cm": null}, "ground_state": {"method": "r²SCAN", "program": "dft", "energy_above_hull_meV_per_atom": 14, "magnetic_order": "none"}, "notes_on_the_results": {"notes": ["This run failed a check, so its figures are only in these notes, as calculated, and aren't given as values. The non-polar structure that was found is so distant that, without a firm path to it, it says little of the polar well.", "No polarisation or barrier is given. The reference is a non-polar structure halfway to the reversed crystal, but it has no gap, or one under 0.15 eV, in r²SCAN (whose gaps are usually too narrow). Each atom is taken straight to a nearby place of its kind in the reversed copy, so routes on which a group turns far, and most on which layers slide, aren't tried.", "Relaxed with its symmetry held, the reference has space group P4/mmm, and came out 939 meV per atom above the crystal.", "With its own axes and origin, it has a = 5.059 Å and c = 5.661 Å, with La at 1a (0, 0, 0), La at 1d (0.5, 0.5, 0.5), Se at 1b (0, 0, 0.5), S at 1c (0.5, 0.5, 0) and F at 2f (0, 0.5, 0).", "Another reference, in space group P4/mmm, lies 965 meV per atom above the crystal. It gives no polarisation, since it has no gap, or one under 0.15 eV, in r²SCAN (whose gaps are usually too narrow).", "The reference lies so high that it says little of how firmly the crystal is polar, and no depth is given for the polar well.", "The search found only far references, which take a large shear, or a shift of over 1.2 Å for some atom or 0.56 Å as a root mean square. A real crystal may well not switch by so long a route."]}, "run_times": {"this_property": ["The learned potential PET-OMat, screening of polarisation-switching paths (6 atoms, 4 paths): 12 s on 4 vCPUs (Intel Xeon).", "r²SCAN relaxation, 4 runs (6 atoms): from 13 s (72 k-points, 9 steps) to 17 s (256 k-points, 4 steps) on 4 vCPUs, summing to 58 s.", "r²SCAN single point, 2 runs (6 atoms, 588 k-points): 7 to 8 s each on 4 vCPUs (AMD EPYC).", "r²SCAN single point with band energies, 2 runs (6 atoms, 288 k-points): 6 s (bands at 3 k-points) and 9 s (bands at 153 k-points) on 4 vCPUs (AMD EPYC).", "r²SCAN single point with band energies (6 atoms, 288 k-points, bands at 461 k-points): 10 s on 16 vCPUs (AMD EPYC).", "Together these used 9.3 vCPU-minutes."]}}